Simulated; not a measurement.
{"series": "The ions of IrSₙ, in the gas", "what_changes": "the number of S ligands, n", "about": "These values are gathered from the members' own records, and the series may have further members that aren't given here. A pair of members is compared in the methods that have both. The methods disagree on it if two put it in opposite orders, each by more than any stated margin, and it's otherwise too close to tell if one is within that margin. Signs are counted likewise. A percentage is null where the mean size is within the margin. Agreement between methods doesn't show that they're right.", "quantities": [{"quantity": "the vertical ionisation energy, in eV", "methods_and_checks": ["Single points in PySCF, in a triple-zeta basis with diffuse functions (quadruple zeta for CCSD(T)), on ωB97X-D3(BJ) structures, with a shared spin–orbit shift and, unless the value is vertical, zero-point energy. A member may never have been made. The check that follows covers only the members that are marked as within it. On 24 measured vertical ionisation energies of transition metals' compounds (d⁰ and d¹⁰ halides and oxides, metallocenes and two carbonyls), ωB97M-V is off by a mean of 0.22 eV (2.3%), which passes the limit of 5% that was set beforehand, as do its trends."], "members": [{"member": "IrS", "ωB97M-V": 8.77, "PBE0-D3(BJ)": 8.74, "r²SCAN-D4": 8.86, "B2GP-PLYP-D3(BJ)": 8.89, "CCSD(T)": 8.85}, {"member": "IrS2", "note": "In the reference determinant of B2GP-PLYP-D3(BJ), IrS2⁺ at the neutral's structure is a mixture of spins (⟨S²⟩ is 2.43, against 2.00 for a pure triplet), which makes B2GP-PLYP-D3(BJ) less sure. In ωB97M-V, IrS2 is a mixture of spins (⟨S²⟩ is 1.13, against 0.75 for a pure doublet), and no energy is corrected for that.", "ωB97M-V": 9.02, "PBE0-D3(BJ)": 9.01, "r²SCAN-D4": 8.93, "B2GP-PLYP-D3(BJ)": 9.19, "CCSD(T)": 8.89}, {"member": "IrS3", "note": "ωB97M-V is 0.44 eV from CCSD(T) for this value, so the main value is unsure. The double hybrid lies 0.81 eV outside the other functionals' range for this value. Either side may be wrong, as where one determinant describes a species badly. Its own record has more doubts.", "ωB97M-V": 8.81, "PBE0-D3(BJ)": 8.83, "r²SCAN-D4": 8.7, "B2GP-PLYP-D3(BJ)": 7.9, "CCSD(T)": 8.38}], "agreement": {"margin": 0.05, "all methods": {"on_each_member's_sign": {"agree": 3, "disagree": 0}, "on_each_pair's_order": {"agree": 1, "disagree": 1, "too_close_to_tell": 1}}, "PBE0-D3(BJ) against ωB97M-V": {"on_each_member's_sign": {"agree": 3, "disagree": 0}, "on_each_pair's_order": {"agree": 2, "disagree": 0, "too_close_to_tell": 1}, "mean_difference": -0.00667, "mean_absolute_difference_as_percent_of_the_mean_size": 0.2, "mean_absolute_difference_in_changes_between_members_as_percent_of_their_mean_size": 20.0}, "r²SCAN-D4 against ωB97M-V": {"on_each_member's_sign": {"agree": 3, "disagree": 0}, "on_each_pair's_order": {"agree": 2, "disagree": 0, "too_close_to_tell": 1}, "mean_difference": -0.0367, "mean_absolute_difference_as_percent_of_the_mean_size": 1.1, "mean_absolute_difference_in_changes_between_members_as_percent_of_their_mean_size": 80.0}, "B2GP-PLYP-D3(BJ) against ωB97M-V": {"on_each_member's_sign": {"agree": 3, "disagree": 0}, "on_each_pair's_order": {"agree": 2, "disagree": 0, "too_close_to_tell": 1}, "mean_difference": -0.207, "mean_absolute_difference_as_percent_of_the_mean_size": 4.5, "mean_absolute_difference_in_changes_between_members_as_percent_of_their_mean_size": 432.0}, "CCSD(T) against ωB97M-V": {"on_each_member's_sign": {"agree": 3, "disagree": 0}, "on_each_pair's_order": {"agree": 1, "disagree": 0, "too_close_to_tell": 2}, "mean_difference": -0.16, "mean_absolute_difference_as_percent_of_the_mean_size": 2.4, "mean_absolute_difference_in_changes_between_members_as_percent_of_their_mean_size": 204.0}}}, {"quantity": "the adiabatic ionisation energy, in eV", "methods_and_checks": ["Single points in PySCF, in a triple-zeta basis with diffuse functions (quadruple zeta for CCSD(T)), on ωB97X-D3(BJ) structures, with a shared spin–orbit shift and, unless the value is vertical, zero-point energy. A member may never have been made. Each ion has the lowest form that any start reached. Other isomers weren't searched for, and may lie lower. The check that follows covers only the members that are marked as within it. On 23 measured adiabatic ionisation energies of transition metals' compounds (small oxides, carbonyls, Cp compounds and three monofluorides), ωB97M-V is off by a mean of 0.22 eV (2.9%), which passes the limit of 5% that was set beforehand, as do its trends."], "members": [{"member": "IrS", "ωB97M-V": 8.77, "PBE0-D3(BJ)": 8.74, "r²SCAN-D4": 8.85, "B2GP-PLYP-D3(BJ)": 8.89, "CCSD(T)": 8.83}, {"member": "IrS2", "note": "IrS2⁺ has 1 new S–S contact at a bonding distance (1.92 Å). So this value isn't comparable with an intact ion's. The methods disagree on the spin of IrS2⁺: the triplet is lower in PBE0-D3(BJ) and B2GP-PLYP-D3(BJ), by up to 0.15 eV. The relaxed IrS2⁺ is taken as the singlet in every method. ωB97M-V is 0.44 eV from CCSD(T) for this value, so the main value is unsure. Its own record has more doubts.", "ωB97M-V": 8.52, "PBE0-D3(BJ)": 8.85, "r²SCAN-D4": 9.21, "B2GP-PLYP-D3(BJ)": 9.24, "CCSD(T)": 8.96}, {"member": "IrS3", "note": "The double hybrid lies 0.73 eV outside the other functionals' range for this value. Either side may be wrong, as where one determinant describes a species badly. In ωB97M-V, IrS3 is a mixture of spins (⟨S²⟩ is 0.99, against 0.75 for a pure doublet), and no energy is corrected for that.", "ωB97M-V": 8.7, "PBE0-D3(BJ)": 8.77, "r²SCAN-D4": 8.7, "B2GP-PLYP-D3(BJ)": 7.98, "CCSD(T)": 8.43}], "agreement": {"margin": 0.05, "all methods": {"on_each_member's_sign": {"agree": 3, "disagree": 0}, "on_each_pair's_order": {"agree": 0, "disagree": 2, "too_close_to_tell": 1}}, "PBE0-D3(BJ) against ωB97M-V": {"on_each_member's_sign": {"agree": 3, "disagree": 0}, "on_each_pair's_order": {"agree": 0, "disagree": 2, "too_close_to_tell": 1}, "mean_difference": 0.123, "mean_absolute_difference_as_percent_of_the_mean_size": 1.7, "mean_absolute_difference_in_changes_between_members_as_percent_of_their_mean_size": 144.0}, "r²SCAN-D4 against ωB97M-V": {"on_each_member's_sign": {"agree": 3, "disagree": 0}, "on_each_pair's_order": {"agree": 1, "disagree": 2}, "mean_difference": 0.257, "mean_absolute_difference_as_percent_of_the_mean_size": 3.0, "mean_absolute_difference_in_changes_between_members_as_percent_of_their_mean_size": 276.0}, "B2GP-PLYP-D3(BJ) against ωB97M-V": {"on_each_member's_sign": {"agree": 3, "disagree": 0}, "on_each_pair's_order": {"agree": 1, "disagree": 2}, "mean_difference": 0.04, "mean_absolute_difference_as_percent_of_the_mean_size": 6.0, "mean_absolute_difference_in_changes_between_members_as_percent_of_their_mean_size": 576.0}, "CCSD(T) against ωB97M-V": {"on_each_member's_sign": {"agree": 3, "disagree": 0}, "on_each_pair's_order": {"agree": 1, "disagree": 2}, "mean_difference": 0.0767, "mean_absolute_difference_as_percent_of_the_mean_size": 3.0, "mean_absolute_difference_in_changes_between_members_as_percent_of_their_mean_size": 284.0}}}, {"quantity": "the adiabatic electron affinity, in eV", "methods_and_checks": ["Single points in PySCF, in a triple-zeta basis with diffuse functions (quadruple zeta for CCSD(T)), on ωB97X-D3(BJ) structures, with a shared spin–orbit shift and, unless the value is vertical, zero-point energy. A member may never have been made. Each ion has the lowest form that any start reached. Other isomers weren't searched for, and may lie lower. The check that follows covers only the members that are marked as within it. On 36 measured adiabatic electron affinities of transition metals' compounds (mostly oxides and carbonyls, with only two halides), ωB97M-V is off by a mean of 0.20 eV (9.8%), which passes the limit of 12% that was set beforehand, as do its trends."], "members": [{"member": "IrS", "ωB97M-V": 1.89, "PBE0-D3(BJ)": 1.93, "r²SCAN-D4": 1.98, "B2GP-PLYP-D3(BJ)": 1.83, "CCSD(T)": 2.07}, {"member": "IrS2", "note": "In ωB97M-V, IrS2 is a mixture of spins (⟨S²⟩ is 1.13, against 0.75 for a pure doublet), and no energy is corrected for that.", "ωB97M-V": 3.14, "PBE0-D3(BJ)": 2.99, "r²SCAN-D4": 2.88, "B2GP-PLYP-D3(BJ)": 3.24, "CCSD(T)": 3.26}, {"member": "IrS3", "note": "In ωB97M-V, IrS3 is a mixture of spins (⟨S²⟩ is 0.99, against 0.75 for a pure doublet), and no energy is corrected for that.", "ωB97M-V": 3.33, "PBE0-D3(BJ)": 3.26, "r²SCAN-D4": 3.16, "B2GP-PLYP-D3(BJ)": 3.44, "CCSD(T)": 3.2}], "agreement": {"margin": 0.05, "all methods": {"on_each_member's_sign": {"agree": 3, "disagree": 0}, "on_each_pair's_order": {"agree": 2, "disagree": 1}}, "PBE0-D3(BJ) against ωB97M-V": {"on_each_member's_sign": {"agree": 3, "disagree": 0}, "on_each_pair's_order": {"agree": 3, "disagree": 0}, "mean_difference": -0.06, "mean_absolute_difference_as_percent_of_the_mean_size": 3.1, "mean_absolute_difference_in_changes_between_members_as_percent_of_their_mean_size": 13.2}, "r²SCAN-D4 against ωB97M-V": {"on_each_member's_sign": {"agree": 3, "disagree": 0}, "on_each_pair's_order": {"agree": 3, "disagree": 0}, "mean_difference": -0.113, "mean_absolute_difference_as_percent_of_the_mean_size": 6.2, "mean_absolute_difference_in_changes_between_members_as_percent_of_their_mean_size": 24.3}, "B2GP-PLYP-D3(BJ) against ωB97M-V": {"on_each_member's_sign": {"agree": 3, "disagree": 0}, "on_each_pair's_order": {"agree": 3, "disagree": 0}, "mean_difference": 0.05, "mean_absolute_difference_as_percent_of_the_mean_size": 3.2, "mean_absolute_difference_in_changes_between_members_as_percent_of_their_mean_size": 11.8}, "CCSD(T) against ωB97M-V": {"on_each_member's_sign": {"agree": 3, "disagree": 0}, "on_each_pair's_order": {"agree": 2, "disagree": 1}, "mean_difference": 0.0567, "mean_absolute_difference_as_percent_of_the_mean_size": 5.1, "mean_absolute_difference_in_changes_between_members_as_percent_of_their_mean_size": 21.5}}}, {"quantity": "the peak of the total cross section for ionisation by electrons, in Å²", "methods_and_checks": ["The binary-encounter-Bethe (BEB) model, on PySCF's Hartree–Fock orbitals with its threshold moved to DFT's ionisation energy, or on G₀W₀'s levels from ωB97X-D3(BJ). Both have core potentials beyond Ne. On 1 measured peak cross section of a transition metal's compound, BEB on Hartree–Fock's levels is off by 0.30 Å² (2.0%), but that is too few to judge."], "members": [{"member": "IrS", "BEB on Hartree–Fock's levels": 9.71, "BEB on G₀W₀'s levels": 11.1}, {"member": "IrS2", "note": "In ωB97M-V, IrS2 is a mixture of spins (⟨S²⟩ is 1.13, against 0.75 for a pure doublet), and no energy is corrected for that.", "BEB on Hartree–Fock's levels": 12.1, "BEB on G₀W₀'s levels": 14.1}, {"member": "IrS3", "note": "In ωB97M-V, IrS3 is a mixture of spins (⟨S²⟩ is 0.99, against 0.75 for a pure doublet), and no energy is corrected for that.", "BEB on Hartree–Fock's levels": 15.0, "BEB on G₀W₀'s levels": 17.4}], "agreement": {"BEB on G₀W₀'s levels against BEB on Hartree–Fock's levels": {"on_each_member's_sign": {"agree": 3, "disagree": 0}, "on_each_pair's_order": {"agree": 3, "disagree": 0}, "mean_difference": 1.93, "mean_absolute_difference_as_percent_of_the_mean_size": 15.7, "mean_absolute_difference_in_changes_between_members_as_percent_of_their_mean_size": 19.1}}}, {"quantity": "the mean static electronic polarisability, in Å³", "methods_and_checks": ["ωB97M-V without its VV10 term, in PySCF, with all electrons in x2c-TZVPPall and diffuse functions. The polarisability is the electronic part alone, from the dipole in small static fields. The check that follows covers only the members that are marked as within it. On 16 measured polarisabilities (of hydrides, halides, three metallocenes and OsO4), ωB97M-V is off by a mean of 0.31 Å³ (3.6%), which passes the limit of 6% that was set beforehand, as do its trends."], "members": [{"member": "IrS", "ωB97M-V": 9.6}, {"member": "IrS2", "note": "In ωB97M-V, IrS2 is a mixture of spins (⟨S²⟩ is 1.13, against 0.75 for a pure doublet), and no energy is corrected for that.", "ωB97M-V": 13.1}, {"member": "IrS3", "note": "In ωB97M-V, IrS3 is a mixture of spins (⟨S²⟩ is 0.99, against 0.75 for a pure doublet), and no energy is corrected for that.", "ωB97M-V": 16.2}]}]}